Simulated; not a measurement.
{"formula": "SrMoO4", "space_group": "I4_1/a", "property": "relaxed structure and ground state", "method": {"name": "revPBE+D3", "program": "dft", "in_general": "The crystal is relaxed with density functional theory in a plane-wave PAW code, using revPBE+D3, with spin. That is revPBE, a GGA functional, with the D3(BJ) correction for dispersion forces. DFT starts from a learned potential's guess (PET-MAD or PET-OMat) where that lies near the starting structure, and from the starting structure too where the guess goes far. A few collinear magnetic orders are tried wherever a moment survives, and the relaxation keeps the starting symmetry unless such an order lowers it. All this is at 0 K, for perfectly ordered crystals, without zero-point energy, spin–orbit coupling or a Hubbard U."}, "structure": {"origin_choice": 2, "cell": {"a": 5.429, "c": 12.103}, "sites": [["Sr", "4a", 0, 0.25, 0.125], ["Mo", "4b", 0, 0.25, 0.625], ["O", "16f", 0.1355, 0.0116, 0.7061]], "relaxed_in": "revPBE+D3", "starting_structure": "a measured one from the Crystallography Open Database", "before_relaxation": {"space_group": "I4_1/a", "origin_choice": 2, "cell": {"a": 5.395, "c": 12.026}, "sites": [["Sr", "4a", 0, 0.25, 0.125], ["Mo", "4b", 0, 0.25, 0.625], ["O", "16f", 0.1354, 0.0127, 0.7067]]}}, "values": {"volume_Å3_per_atom": 14.86, "density_g_per_cm3": 4.61, "formation_energy_eV_per_atom": -2.504, "band_gap_eV": 3.73, "least_direct_gap_eV": 3.73, "magnetic_order": "none"}, "measured": ["Measured at an unlisted temperature: a = 5.395 Å and c = 12.026 Å (Bernuy-Lopez et al., Chemistry of Materials, 2007; COD 4001303). The relaxed volume is 1.9% larger. In the measured cell, the relaxed fractional coordinates put every atom within 0.01 Å of its measured place."], "notes_on_the_results": {"notes": ["Relaxed SrMoO₄: space group I4_1/a, 12 atoms in the primitive cell, 14.86 Å³ per atom, 4.61 g/cm³", "Neighbours: Sr has 8 O (4 at 2.60 and 4 at 2.63 Å) [SrO₈ triangular dodecahedron]. Mo has 4 O at 1.78 Å [MoO₄ tetrahedron]. O has 1 Mo at 1.78 Å and 2 Sr at 2.60 and 2.63 Å. The shortest Sr–Mo distance is 3.84 Å.", "Formation energy: −2.504 eV per atom, from fcc Sr (space group Fm-3m), bcc Mo (space group Im-3m) and O₂ molecules.", "Magnetism: no moments survive from a start with parallel spins.", "Band gap (revPBE+D3): 3.73 eV, direct, at Γ."]}, "run_times": {"this_calculation": ["revPBE+D3 single point, 2 runs (12 atoms): 4 s (200 k-points) and 6 s (75 k-points, spin-polarised) on 4 vCPUs (Intel Xeon).", "revPBE+D3 relaxation (12 atoms, 75 k-points, 5 steps): 9 s on 4 vCPUs (Intel Xeon).", "revPBE+D3 single point with band energies, 2 runs (12 atoms, 75 k-points): 4 s (bands at 3 k-points) and 5 s (bands at 49 k-points) on 4 vCPUs (Intel Xeon).", "s-dftd3, D3 dispersion energies at several volumes (12 atoms): 1 s on 4 vCPUs (AMD EPYC).", "Together these used 1.9 vCPU-minutes."]}}